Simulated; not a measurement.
{"formula": "K3CmO3", "space_group": "Imma", "property": "relaxed structure and formation energy", "method": {"name": "r²SCAN", "program": "dft", "known_error": "On compounds of Pa to Cm in our tests, with or without rVV10, it missed over 50 measured formation enthalpies by 0.07 to 0.08 eV per atom and 147 volumes by 2.2% on average."}, "notes": ["DFT took every step of the relaxation. No distortion of lower symmetry was looked for, except any that an order of spins or orbitals brings, so the crystal may be unstable against one.", "The values with spin–orbit coupling rest on a further run, with no atom moved and the spins started along c. All the others leave it out. With Pa to Cm we haven't tested the coupling's effect on the formation energy against measurement, and it can differ much between functionals and between programs.", "The hull is built from a list of measured and predicted phases of these elements, in the same method. Most of those were relaxed by a learned potential and then loosely by DFT, which in a few left the potential's cell as it was.", "In our tests the cohesive energies of Th to Cm missed by up to 1 eV per atom.", "The density takes Cm's mass number as 247.", "A label such as K1 counts that element's sites, in the structure's order.", "The formation energy is relative to bcc K, antiferromagnetic distorted double hcp Cm and O₂ molecules.", "Our list of phases has no other structure of this formula, so none was compared.", "Nearly all the compounds of Cm from which the hull is built are copies of like elements' compounds, so a missing competing phase is likelier than usual.", "Curium has no stable isotope, so this crystal is radioactive.", "Its two gaps alone don't show whether spin–orbit coupling has inverted the bands.", "With spin–orbit coupling a gap in r²SCAN is usually too narrow, unless the bands are inverted, so it needn't be nearer the real one than the gap without.", "r²SCAN can choose the wrong magnetic order, or give one to a crystal that really has none."], "structure": {"cell": {"a": 7.007, "b": 7.542, "c": 11.043}, "sites": [["K", "4e", 0, 0.25, 0.22], ["K", "8f", 0.2513, 0, 0], ["Cm", "4e", 0, 0.25, 0.7834], ["O", "4e", 0, 0.25, 0.9777], ["O", "8g", 0.25, 0.5437, 0.25]], "relaxed_in": "r²SCAN", "before_relaxation": {"source": "a guess, made by putting other elements into another crystal's structure, with its cell estimated from like compounds, by learned potentials and a fit to DFT's volumes", "space_group": "Imma", "cell": {"a": 7.095, "b": 7.628, "c": 11.146}, "sites": [["K", "4e", 0, 0.25, 0.221], ["K", "8f", 0.2464, 0, 0], ["Cm", "4e", 0, 0.25, 0.7858], ["O", "4e", 0, 0.25, 0.9817], ["O", "8g", 0.25, 0.5457, 0.25]]}}, "values": {"formation_energy_eV_per_atom": -2.055, "energy_above_hull_meV_per_atom": 27, "cohesive_energy_eV_per_atom": 4.18, "band_gap_eV": 0.82, "gap_is_direct": false, "least_direct_gap_eV": 0.86, "density_g_per_cm3": 4.69, "volume_Å3_per_atom": 20.84, "magnetic_order": "antiferromagnetic", "kind_of_order_is_decided_in_this_method": true, "net_moment_μB_per_formula_unit": 0.0, "formation_energy_with_spin_orbit_eV_per_atom": -2.054, "band_gap_with_spin_orbit_eV": 0.39, "dimensions_of_bonding": 3, "is_polar": false, "nearest_neighbours_Å": {"Cm–O": 2.15, "K–O": 2.59}, "neighbours": {"K1": "5 O (1 at 2.68 and 4 at 2.84 Å) [distorted KO₅ square pyramid]", "K2": "4 O (2 at 2.59 and 2 at 2.78 Å) [KO₄, with angles of 79, 94, 100 and 180°]", "Cm": "5 O (1 at 2.15 and 4 at 2.37 Å) [CmO₅ square pyramid]", "O1": "1 Cm at 2.15 Å and 5 K (4 at 2.59 and 1 at 2.68 Å)", "O2": "2 Cm at 2.37 Å (98° apart) and 4 K (2 at 2.78 and 2 at 2.84 Å)"}, "shortest_distances_of_other_pairs_Å": {"K–K": 3.48, "K–Cm": 3.52, "Cm–Cm": 3.58}, "lowest_mixture_of_other_formulas": [{"formula": "KCmO2", "space_group": "R-3m", "share_of_atoms": 0.571, "formation_energy_eV_per_atom": -2.768, "structure_is_by_analogy": true}, {"formula": "K2O", "space_group": "Fm-3m", "share_of_atoms": 0.429, "formation_energy_eV_per_atom": -1.167, "structure_is_from": "the Materials Project"}], "energy_above_that_mixture_meV_per_atom": 27}, "notes_on_the_results": {"notes": ["Through its 5 O, Cm shares edges with 2 Cm. That count leaves out K.", "The relaxed crystal is itself among the listed phases, one built by analogy with a form of K₃NdO₃.", "The band gap is indirect, from the zone-boundary point k = (0.5, 0.5, 0) to Γ. The least direct gap lies at Γ. Here k is in the reciprocal axes of the conventional cell.", "At its size, the gap in r²SCAN is typically 20 to 40% too narrow, by our tests, and can be under half the real one."]}, "run_times": {"relaxation_and_ground_state": ["r²SCAN single point, 5 runs (14 atoms, spin-polarised): from 32 s (48 k-points, light settings) to 57 s (32 k-points) on 4 vCPUs (Intel Xeon), summing to 3.5 min.", "r²SCAN single point, 10 runs (spin-polarised): from 17 s (28 atoms, 24 k-points, light settings) to 63 s (14 atoms, 192 k-points) on 16 vCPUs (Intel Xeon), summing to 5.9 min.", "r²SCAN relaxation (14 atoms, 72 k-points, spin-polarised, 7 steps): 88 s on 16 vCPUs (Intel Xeon).", "r²SCAN single point with band energies, 2 runs (14 atoms, 144 k-points, spin-polarised): 66 s (bands at 10 k-points) and 80 s (bands at 72 k-points) on 16 vCPUs (Intel Xeon).", "r²SCAN single point with band energies (14 atoms, 48 k-points, bands at 11 k-points, spin-polarised): 1.7 min on 4 vCPUs (Intel Xeon).", "r²SCAN+SOC single point with band energies, 2 runs (14 atoms, 48 k-points): 75 s (bands at 11 k-points) and 4.6 min (with a search for the band edges over many further k-points) on 16 vCPUs (Intel Xeon).", "Together these used 4.5 vCPU-hours."]}}